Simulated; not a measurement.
{"formula": "FePaAsO5", "space_group": "C2/c", "property": "relaxed structure and formation energy", "method": {"name": "r²SCAN+U (U = 2.5 eV on Fe)", "program": "dft", "known_error": "On oxides and halides with a U in our tests, it missed measured formation enthalpies by 0.03 eV per atom and volumes by 1% on average."}, "notes": ["A learned potential took the relaxation's first steps, and DFT finished it. No distortion of lower symmetry was looked for, except any that an order of spins or orbitals brings, so the crystal may be unstable against one.", "The values with spin–orbit coupling rest on a further run, with no atom moved and the spins started along c. All the others leave it out. With Pa to Cm we haven't tested the coupling's effect on the formation energy against measurement, and it can differ much between functionals and between programs.", "The hull is built from a list of measured and predicted phases of these elements, in the same method. Most of those were relaxed by a learned potential and then loosely by DFT, which in a few left the potential's cell as it was.", "The energies of the metals with a U, and of O₂, F₂ and Cl₂, each have a shift that is fitted to measured formation enthalpies.", "A label such as O1 counts that element's sites, in the structure's order.", "Our list of phases has no other structure of this formula, so none was compared.", "Few compounds of Pa have been made, so a missing competing phase is likelier than usual.", "Protactinium has no stable isotope, so this crystal is radioactive.", "Its gap is called direct or indirect in the zone of the magnetic cell, which is twice as large as the crystal's primitive cell and folds its bands.", "In our tests on oxides, the gap in r²SCAN with a U missed measured ones by 0.5 eV on average, and was about as often too wide as too narrow.", "r²SCAN+U can choose the wrong magnetic order, or give one to a crystal that really has none."], "caution": "Some of these results are doubtful; see the notes after them.", "values": {"formation_energy_eV_per_atom": -2.318, "energy_above_hull_meV_per_atom": 231, "band_gap_eV": 2.14, "gap_is_direct": false, "least_direct_gap_eV": 2.17, "density_g_per_cm3": 5.72, "volume_Å3_per_atom": 16.02, "magnetic_order": "antiferromagnetic", "kind_of_order_is_decided_in_this_method": true, "net_moment_μB_per_formula_unit": 0.0, "formation_energy_with_spin_orbit_eV_per_atom": -2.331, "band_gap_with_spin_orbit_eV": 2.06, "dimensions_of_bonding": 3, "is_polar": false, "nearest_neighbours_Å": {"As–O": 1.73, "Fe–O": 1.93, "Pa–O": 2.16}, "neighbours": {"Fe": "5 O (2 at 1.93, 1 at 2.07 and 2 at 2.73 Å)", "Pa": "6 O (2 at 2.16, 2 at 2.18 and 2 at 2.22 Å) [PaO₆ octahedron, angles 83 to 97°]", "As": "2 O at 1.73 Å (95° apart)", "O1": "1 Fe at 2.07 Å and 2 Pa at 2.22 Å", "O2": "1 As at 1.73 Å and 1 Pa at 2.18 Å", "O3": "2 Fe at 1.93 and 2.73 Å and 1 Pa at 2.16 Å"}, "shortest_distances_of_other_pairs_Å": {"Fe–Pa": 3.39, "Fe–Fe": 3.7}, "lowest_mixture_of_other_formulas": [{"formula": "Pa2O5", "space_group": "R-3m", "share_of_atoms": 0.438, "formation_energy_eV_per_atom": -3.954, "structure_is_from": "our own calculations"}, {"formula": "Fe4As5O13", "space_group": "P-1", "share_of_atoms": 0.393, "formation_energy_eV_per_atom": -1.505, "structure_is_from": "the Materials Project"}, {"formula": "Fe2O3", "space_group": "R-3c", "share_of_atoms": 0.134, "formation_energy_eV_per_atom": -1.703, "structure_is_from": "the Materials Project"}, {"formula": "As", "share_of_atoms": 0.036}], "energy_above_that_mixture_meV_per_atom": 231}, "structure": {"cell": {"a": 7.216, "b": 10.117, "c": 7.391, "beta": 108.13}, "sites": [["Fe", "4e", 0, 0.01, 0.25], ["Pa", "4c", 0.25, 0.25, 0], ["As", "4e", 0, 0.4839, 0.25], ["O", "4e", 0, 0.8053, 0.25], ["O", "8f", 0.0455, 0.3685, 0.096], ["O", "8f", 0.1768, 0.0684, 0.1166]], "relaxed_in": "r²SCAN+U (U = 2.5 eV on Fe)", "before_relaxation": {"source": "a calculated one from the Alexandria database", "space_group": "C2/c", "cell": {"a": 7.249, "b": 10.311, "c": 7.436, "beta": 108.08}, "sites": [["Fe", "4e", 0, 0.0063, 0.25], ["Pa", "4c", 0.25, 0.25, 0], ["As", "4e", 0, 0.4842, 0.25], ["O", "4e", 0, 0.8036, 0.25], ["O", "8f", 0.0472, 0.3675, 0.0945], ["O", "8f", 0.179, 0.0701, 0.117]]}}, "notes_on_the_results": {"notes": ["The lowest orders that were compared lie within 1 meV per magnetic atom of each other, so in this method the crystal would order only below about 10 K, if at all, unless other pairs of spins couple more strongly.", "Through its 5 O, Fe shares edges with 2 Fe and 2 Pa, and corners with 2 Pa. Through its 6 O, Pa shares edges with 2 Fe, and corners with 2 Fe and 2 Pa (Pa–O–Pa 151°). That count leaves out As.", "The formation energy is relative to Fe's fitted energy, tetragonal Pa, black As (not its usual form) and O₂'s fitted energy.", "Occupations of the d shells' natural orbitals, out of 1 for each spin, with U = 2.5 eV on Fe: Fe, majority 1.00, 0.99 × 3, 0.97 and minority 0.98, 0.13, 0.08, 0.05, 0.04.", "The electrons with a U may settle in several states, and this is the lowest that a search found in this cell."]}, "run_times": {"relaxation_and_ground_state": ["The learned potential PET-OMat, first guess at the structure, which DFT may not use (16 atoms): 8 s on 4 vCPUs (AMD EPYC).", "r²SCAN+U single point, 11 runs: from 27 s (16 atoms, 24 k-points, spin-polarised, light settings) to 58 s (16 atoms, 45 k-points, spin-polarised) on 4 vCPUs (Intel Xeon), summing to 7.1 min.", "r²SCAN+U single point, 10 runs (spin-polarised): from 20 s (32 atoms, 12 k-points, light settings) to 79 s (32 atoms, 90 k-points) on 16 vCPUs, summing to 5.7 min.", "r²SCAN+U search for the lowest filling of the orbitals, 2 runs (spin-polarised, light settings): 68 s (32 atoms, 6 k-points) and 81 s (16 atoms, 12 k-points) on 4 vCPUs (Intel Xeon).", "r²SCAN+U relaxation (16 atoms, 45 k-points, spin-polarised, 8 steps): 67 s on 16 vCPUs (Intel Xeon).", "r²SCAN+U single point with band energies, 4 runs (32 atoms, spin-polarised): from 60 s (18 k-points, bands at 13 k-points) to 3.4 min (90 k-points, bands at 111 k-points) on 16 vCPUs, summing to 9.5 min.", "r²SCAN+U+SOC single point with band energies (32 atoms, 18 k-points, bands at 13 k-points): 12 min on 16 vCPUs (Intel Xeon).", "Together these used 8.2 vCPU-hours."]}}